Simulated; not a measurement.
{"series": "SiBr*, on the clean faces of conductors", "what_changes": "the face", "about": "These values are gathered from the members' own records, and the series may have further members that aren't given here. A pair of members is compared in the methods that have both. The methods disagree on it if two put it in opposite orders, each by more than any stated margin, and it's otherwise too close to tell if one is within that margin. Signs are counted likewise. A percentage is null where the mean size is within the margin. Agreement between methods doesn't show that they're right.", "quantities": [{"quantity": "the energy of SiH4(g) + HBr(g) → SiBr* + 2.5 H2(g), in eV", "methods_and_checks": ["Plane-wave PAW DFT. rev-vdW-DF2 made the structures and vibrations, from starts that learned potentials proposed, and r²SCAN+rVV10, optB88-vdW and RPBE are single points on those structures. optB88-vdW is close kin to rev-vdW-DF2, so their agreement shows little, and RPBE has no dispersion, so it binds large fragments too weakly. A star marks what is adsorbed. Each fragment is alone in its cell on a clean face, where a film that grows is crowded and rough. Energies are electronic, with no zero-point energy unless they say so. Against 9 binding energies of H, O and small molecules on Ru, Rh and Ir, derived from measurements, the mean absolute error was 0.33 eV (29% of the mean size) in rev-vdW-DF2, 0.49 (43%) in r²SCAN+rVV10, 0.33 (29%) in optB88-vdW and 0.29 (25%) in RPBE. In rev-vdW-DF2, all of them were too strong. RPBE's error is mostly that of NH₃ and two alkanes, which it binds too weakly or not at all. In rev-vdW-DF2, 7 differences between them of over 0.2 eV (0.61 on average) were 25% off, and 100% had the right sign. So rev-vdW-DF2 missed our pass mark (0.2 eV and 25%, with differences under 50% off and 85% right in sign). Trends between faces are barely tested. No measured case had a halogen, a precursor or a large ligand, or was on Mo or a compound."], "members": [{"member": "C49-TiSi₂(021)", "rev-vdW-DF2": -1.6, "r²SCAN+rVV10": -1.63, "optB88-vdW": -1.48, "RPBE": -1.14}, {"member": "C54-TiSi₂(111)", "rev-vdW-DF2": -1.09, "r²SCAN+rVV10": -0.97, "optB88-vdW": -0.95, "RPBE": -0.51}, {"member": "C54-TiSi₂(131)", "note": "In DFT 4 of its 7 starts didn't stay whole, and the lowest of those became Br* + Si*, so this minimum may be a high and short-lived one, whose energy is no guide to how strongly the face binds it.", "rev-vdW-DF2": -1.55, "r²SCAN+rVV10": -1.4, "optB88-vdW": -1.51, "RPBE": -0.84}, {"member": "HfSi(210)", "note": "In DFT 1 of its 5 starts didn't stay whole, and the lowest of those became Br* + Si*, so this minimum may be a high and short-lived one, whose energy is no guide to how strongly the face binds it.", "rev-vdW-DF2": -1.5, "r²SCAN+rVV10": -1.36, "optB88-vdW": -1.47, "RPBE": -0.83}, {"member": "Mo(110)", "rev-vdW-DF2": -2.5, "r²SCAN+rVV10": -2.65, "optB88-vdW": -2.44, "RPBE": -2.08}, {"member": "Mo(321)", "rev-vdW-DF2": -2.18, "r²SCAN+rVV10": -2.31, "optB88-vdW": -2.12, "RPBE": -1.78}, {"member": "Mo₃Si(110)", "rev-vdW-DF2": -1.57, "r²SCAN+rVV10": -1.59, "optB88-vdW": -1.49, "RPBE": -1.15}, {"member": "Mo₅Si₃(110)", "rev-vdW-DF2": -1.55, "r²SCAN+rVV10": -1.55, "optB88-vdW": -1.5, "RPBE": -1.02}, {"member": "NbSi₂(10-12)", "rev-vdW-DF2": -1.74, "r²SCAN+rVV10": -1.74, "optB88-vdW": -1.62, "RPBE": -1.21}, {"member": "ScSi(010)", "note": "In DFT 1 of its 3 starts didn't stay whole, and the lowest of those became Br* + Si*, so this minimum may be a high and short-lived one, whose energy is no guide to how strongly the face binds it.", "rev-vdW-DF2": -2.24, "r²SCAN+rVV10": -2.22, "optB88-vdW": -2.28, "RPBE": -1.64}, {"member": "TaSi₂(10-12)", "rev-vdW-DF2": -1.65, "r²SCAN+rVV10": -1.67, "optB88-vdW": -1.53, "RPBE": -1.11}, {"member": "TiSi(210)", "note": "In DFT 1 of its 5 starts didn't stay whole, and the lowest of those became Br* + Si*, so this minimum may be a high and short-lived one, whose energy is no guide to how strongly the face binds it.", "rev-vdW-DF2": -1.31, "r²SCAN+rVV10": -1.14, "optB88-vdW": -1.27, "RPBE": -0.62}, {"member": "W(110)", "rev-vdW-DF2": -2.64, "r²SCAN+rVV10": -2.88, "optB88-vdW": -2.55, "RPBE": -2.23}, {"member": "ZrSi₂(021)", "rev-vdW-DF2": -1.78, "r²SCAN+rVV10": -1.82, "optB88-vdW": -1.66, "RPBE": -1.36}, {"member": "hexagonal MoSi₂(10-11)", "rev-vdW-DF2": -1.8, "r²SCAN+rVV10": -1.83, "optB88-vdW": -1.67, "RPBE": -1.27}, {"member": "tetragonal MoSi₂(110)", "note": "In DFT 1 of its 5 starts didn't stay whole, and the lowest of those became Br* + Si*, so this minimum may be a high and short-lived one, whose energy is no guide to how strongly the face binds it.", "rev-vdW-DF2": -1.73, "r²SCAN+rVV10": -1.65, "optB88-vdW": -1.67, "RPBE": -1.03}, {"member": "tetragonal MoSi₂(112)", "note": "It moves distant atoms of the slab by up to 0.43 Å, so its energy may include a change of the face itself.", "rev-vdW-DF2": -1.17, "r²SCAN+rVV10": -1.19, "optB88-vdW": -1.05, "RPBE": -0.68}, {"member": "tetragonal WSi₂(112)", "rev-vdW-DF2": -1.2, "r²SCAN+rVV10": -1.24, "optB88-vdW": -1.15, "RPBE": -0.7}], "agreement": {"margin": 0.05, "all methods but RPBE": {"on_each_member's_sign": {"agree": 18, "disagree": 0}, "on_each_pair's_order": {"agree": 127, "disagree": 2, "too_close_to_tell": 24}}, "all methods": {"on_each_member's_sign": {"agree": 18, "disagree": 0}, "on_each_pair's_order": {"agree": 125, "disagree": 6, "too_close_to_tell": 22}}, "r²SCAN+rVV10 against rev-vdW-DF2": {"on_each_member's_sign": {"agree": 18, "disagree": 0}, "on_each_pair's_order": {"agree": 134, "disagree": 2, "too_close_to_tell": 17}, "mean_difference": -0.00222, "mean_absolute_difference_as_percent_of_the_mean_size": 4.5, "mean_absolute_difference_in_changes_between_members_as_percent_of_their_mean_size": 24.4}, "optB88-vdW against rev-vdW-DF2": {"on_each_member's_sign": {"agree": 18, "disagree": 0}, "on_each_pair's_order": {"agree": 132, "disagree": 0, "too_close_to_tell": 21}, "mean_difference": 0.0772, "mean_absolute_difference_as_percent_of_the_mean_size": 4.8, "mean_absolute_difference_in_changes_between_members_as_percent_of_their_mean_size": 10.7}, "RPBE against rev-vdW-DF2": {"on_each_member's_sign": {"agree": 18, "disagree": 0}, "on_each_pair's_order": {"agree": 131, "disagree": 6, "too_close_to_tell": 16}, "mean_difference": 0.533, "mean_absolute_difference_as_percent_of_the_mean_size": 31.2, "mean_absolute_difference_in_changes_between_members_as_percent_of_their_mean_size": 24.8}}}]}